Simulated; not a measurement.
{"formula": "TaNiRh2", "space_group": "P4/mmm", "property": "optical response and colour of a metal", "method": {"name": "r²SCAN", "program": "dft", "known_error": "In our tests on 21 metals, its reflectance near 633 nm missed the measured one by 4 percentage points in the median, but by 19 to 28 in copper, TiN and AuAl₂, and in an earlier test by 38 in VN."}, "notes": ["The spectrum is that of independent particles, without local fields or spin–orbit coupling. The free electrons' damping isn't calculated, but taken as 0.1 eV. The transitions between bands are smeared by 0.1 eV, and their lifetimes, which would smooth peaks and dips, are left out.", "A reflectance is a flat surface's at normal incidence, and the colour is that of its mirror reflection in daylight. They and ε are means over polarisations. The film is free-standing and has that mean ε, and the sunlight is AM1.5G. The sphere is far smaller than the wavelength, and a value for a range is a mean over photon energy.", "These are the figures of the magnetic order that is given, and can change much with that order. The plasma energy and colour can be far off if the moments are false.", "The lowest plasmon is taken as the first energy at which ε₁ rises through zero with an ε₂ under 2, or under 5 if that zero is sharp. The strongest peak of energy loss can lie far higher. Over 8 eV ε₁ often grazes zero, so the plasmon can be many eV wide, and another zero could have counted. Its energy hasn't been tested against measurement.", "The remaining notes are on the crystal's structure and ground state.", "r²SCAN can give a metal moments that are too large, or that the real one lacks, and can choose the wrong order."], "structure": {"cell": {"a": 3.861, "c": 3.682}, "sites": [["Ta", "1a", 0, 0, 0], ["Ni", "1c", 0.5, 0.5, 0], ["Rh", "2e", 0, 0.5, 0.5]], "relaxed_in": "r²SCAN", "starting_structure": "a calculated one from the Alexandria database"}, "values": {"unscreened_plasma_energy_of_free_electrons_eV": 4.27, "least_unscreened_plasma_energy_over_polarisations_eV": 3.8, "polarisation_of_plasmon_and_onset": "across c", "lowest_plasmon_eV": 9.77, "interband_onset_eV": null, "reflectance_percent": {"450 nm": 62, "550 nm": 62, "633 nm": 60, "650 nm": 59}, "permittivity_at_633_nm": {"ε1": 23, "ε2": 39}, "interband_ε2": {"0.5 eV": 13, "0.75 eV": 27, "1 eV": 26, "1.25 eV": 30, "1.5 eV": 30, "2 eV": 40, "3 eV": 31, "5 eV": 9.7}, "colour_CIELAB": {"L*": 83, "a*": -2, "b*": 0, "C*": 2}, "sunlight_absorbed_by_an_opaque_piece_percent": 41, "daylight_through_a_10_nm_film_percent": 9, "width_of_hyperbolic_range_eV": 0.0, "absorption_of_a_small_sphere_in_water_um2_per_um3": {"400 to 700 nm": 6.5, "700 to 1350 nm": 2.7}, "mean_interband_ε2_from_800_to_2500_nm": 26}, "ground_state": {"method": "r²SCAN", "program": "dft", "energy_above_hull_meV_per_atom": 0, "magnetic_order": "ferromagnetic"}, "notes_on_the_results": {"notes": ["The free electrons' plasma energy is 4.27 eV (4.5 across c and 3.8 along c). The plasmon is given for light polarised across c, where the crystal conducts best. That polarisation's ε₁ first rises through zero at 0.59 eV, but with an ε₂ of 30 that is too damped to count as a plasmon. The lowest zero that is sharp, or has little loss, is the plasmon at 9.77 eV.", "Up to 8 eV, the mean ε₂ of the transitions between bands has a local peak of 42 at 2.2 eV. For light polarised across c, the ε₂ of the transitions between bands is already over 1 at 0.3 eV, the lowest energy that is looked at, so no onset is given. A clear window, in which it stays under 1 just above the plasmon, is looked for only where the plasmon lies under 5 eV.", "The absorption of a small sphere of it in water has no strong, clear peak between 0.5 and 5 eV, but rises to 43 μm² per μm³ by 5 eV. The sphere's plasmon needs ε₁ near −3.5 and a small ε₂.", "From 2.61 eV to 3.19 eV, ε₁ is negative for one polarisation and positive for another. But to count as hyperbolic it has to be larger in size than ε₂ in both, and no such range is 0.05 eV wide. Within that stretch it comes nearest at 2.92 eV, where ε is 4.4 + 29i across c and −7.3 + 34i along c."]}, "run_times": {"this_property": ["r²SCAN single point with independent-particle optics (4 atoms, 4,050 k-points, 2,025-point k-mesh for the optics, 71 bands, k·p interpolation between the k-points, spin-polarised): 2.4 min on 4 vCPUs (AMD EPYC)."]}}